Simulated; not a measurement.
{"formula": "Zr4InN2", "space_group": "Cmcm", "property": "plasma frequency and Fermi velocity", "method": {"name": "r²SCAN", "program": "The DFT code and BoltzTraP2 26.3.1", "known_error": "In our tests on 28 metals, its plasma frequencies missed the measured ones by 13% in the median and were mostly too high, most of all in the magnets Fe and FeSn, at 1.7 and 2.6 times the measured."}, "notes": ["BoltzTraP2 interpolated the bands from 420 irreducible k-points. The sums over the Fermi surface are at 300 K, without spin–orbit coupling. The plasma frequency is Drude's, unscreened. All electrons are taken to have one mean free path λ, which isn't calculated. Correlations that make electrons heavier are left out."], "structure": {"cell": {"a": 3.43, "b": 11.416, "c": 11.84}, "sites": [["Zr", "4a", 0, 0, 0], ["Zr", "4c", 0, 0.4101, 0.25], ["Zr", "8f", 0, 0.2562, 0.5996], ["In", "4c", 0, 0.1098, 0.25], ["N", "8f", 0, 0.3678, 0.0609]], "relaxed_in": "r²SCAN", "starting_structure": "a calculated one from the Alexandria database"}, "values": {"plasma_frequency_eV": 3.2, "rms_fermi_velocity_1e5_m_per_s": 4.26, "resistivity_times_mean_free_path_1e-16_ohm_m2": 21.8, "lowest_plasma_frequency_eV": 2.28, "highest_plasma_frequency_eV": 4.34, "resistivity_times_mean_free_path_along_best_axis_1e-16_ohm_m2": 12.3, "resistivity_times_mean_free_path_along_worst_axis_1e-16_ohm_m2": 37.3}, "ground_state": {"method": "r²SCAN", "program": "dft", "energy_above_hull_meV_per_atom": 87, "magnetic_order": "none"}, "notes_on_the_results": {"notes": ["The plasma frequency is 4.34 eV along a, 2.58 along c and 2.28 along b, with a root mean square of 3.20. On their own k-mesh, these sums have 0.36 states per eV and atom at the Fermi level.", "The resistivity times λ is 12.3 × 10⁻¹⁶ Ω m² along a, 33.5 along c and 37.3 along b, with a harmonic mean of 21.8."]}, "run_times": {"this_property": ["r²SCAN single point with band energies, 5 runs (14 atoms, 192 k-points): from 11 s (bands at 68 k-points) to 25 s (bands at 320 k-points) on 16 vCPUs (AMD EPYC), summing to 92 s.", "BoltzTraP2, band interpolation and Boltzmann transport, 3 runs (14 atoms, 8 bands): from 3 s (68 irreducible k-points) to 5 s (420 irreducible k-points) on 4 vCPUs (AMD EPYC), summing to 12 s.", "Together these used 25 vCPU-minutes."]}}